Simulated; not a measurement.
{"formula": "C10H10Br4Cl2CuN2", "space_group": "C2/c", "property": "band gap", "method": {"name": "HSE06, without phonons or spin–orbit coupling", "program": "dft", "known_error": "In our tests on 44 magnetic insulators of 3d metals, HSE06 missed the measured gap, mostly an edge of absorption, by 0.7 eV on average, and was usually too wide."}, "notes": ["HSE06's band edges were sought on its k-mesh, at points where the ground state's bands lie at or near their edges, and where its own levels pointed to a narrower gap. So a place that symmetry doesn't fix is usually taken from those bands, and is only rough.", "Coordinates of k are in the reciprocal axes of the conventional cell.", "The remaining notes are on the crystal's structure and ground state.", "r²SCAN binds monovalent Cu in halides too weakly against divalent Cu and the metal, by 0.3 to 0.5 eV for each Cu atom in our tests against measurement. So it makes the real CuCl, CuBr and CuI unstable, and halides with less Cu too stable.", "r²SCAN+rVV10 can choose the wrong magnetic order, or give one to a crystal that really has none."], "values": {"band_gap_eV": 2.23, "gap_type": "indirect, but nearly direct", "valence_top_at": "Γ", "conduction_bottom_at": "near k = (0.94, 0.39, −0.5)", "least_direct_gap_eV": 2.25, "least_direct_gap_at": "Γ", "sizes_of_the_largest_moments_within_atomic_spheres_μB": {"Cu": 0.6}}, "structure": {"cell": {"a": 16.899, "b": 7.437, "c": 13.594, "beta": 99.36}, "sites": [["N", "8f", 0.101, 0.2012, 0.1141], ["H", "8f", 0.0131, 0.2269, 0.9897], ["H", "8f", 0.063, 0.2552, 0.1579], ["H", "8f", 0.0996, 0.0854, 0.877], ["H", "8f", 0.1904, 0.1748, 0.236], ["H", "8f", 0.2143, 0.467, 0.8662], ["Cu", "4e", 0, 0.5542, 0.25], ["C", "8f", 0.0734, 0.1798, 0.0165], ["C", "8f", 0.1213, 0.1013, 0.9559], ["C", "8f", 0.1747, 0.1505, 0.1568], ["C", "8f", 0.1983, 0.0475, 0.9988], ["C", "8f", 0.2258, 0.0728, 0.1], ["Br", "8f", 0.0812, 0.3401, 0.3523], ["Br", "8f", 0.0978, 0.255, 0.6986], ["Cl", "8f", 0.2389, 0.4524, 0.5738]], "relaxed_in": "r²SCAN+rVV10", "starting_structure": "a measured one from the Crystallography Open Database"}, "ground_state": {"method": "r²SCAN+rVV10", "program": "dft", "energy_above_hull_meV_per_atom": 201, "band_gap_eV": 0.79, "magnetic_order": "antiferromagnetic"}, "notes_on_the_results": {"notes": ["The remaining notes are on the crystal's structure and ground state.", "Its volume ends 5% smaller than in the measured structure from which it began. The calculation leaves out thermal and zero-point expansion."]}, "run_times": {"this_property": ["HSE06 single point with band energies (58 atoms, 15 k-points, bands at 8 k-points, spin-polarised): 3.1 min on 32 vCPUs (Intel Xeon)."]}}